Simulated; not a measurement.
{"material": "amorphous Lu₂O₃ on monolayer WSe₂", "family": "amorphous insulators on monolayer channels", "design": {"channel": "WSe2", "host": "Lu", "guest": null, "share": 0.2, "nitrogen": 0}, "what": "one periodic stack of amorphous Lu₂O₃ and monolayer WSe₂, with two interfaces", "formula": "Lu48W12H8O76Se24", "method": "A stack is periodic, with one perfect trigonal prismatic sheet of 12 formula units between the two faces of a film of the insulator. The film was melted and quenched alone by the learned potential PET-MAD, with every mass set to 25 u, and four hydrogens on each face, which extra anions balance (two H₂O in an oxide). Restraints kept it within 21 Å, the anions apart, and each hydrogen on an anion near its face. That potential, with D3's dispersion, laid the sheet on the film and set the stack's height. Then r²SCAN+rVV10 relaxed its atoms for up to about eight steps at Γ, and r²SCAN at one other k-point lined up the sheet and the film's middle by the potentials at their atoms. The insulator's edges are medians over 6 cells of the glass alone, which PET-MAD quenched and r²SCAN relaxed. They are from PBE0 with 1/ε∞ of exact exchange, in one snapshot of PET-MAD's zero-point and 300 K vibrations. The sheet is cut from the 2H crystal, as r²SCAN+rVV10 relaxes that. Its edges are the free sheet's in HSE06, each moved as spin–orbit coupling moves r²SCAN's. The code is our DFT code, but for the crystal, the spin–orbit shifts and the glass's ε∞, which are VASP's.", "check_against_measurements": {"summary": "This method failed its check, against 20 barriers for holes by photoemission on MoS₂ and WS₂ of one or more layers. A change of insulator was 1.31 eV off (root mean square), where 0.5 was allowed and predicting no change gives 1.28. The values were 1.0 eV off, and the worst, one each of TiO₂ and ZnO, 2.5 eV. Three changes of channel on silica were 0.95 eV off, against 0.57. Six conduction edges by internal photoemission were from 0.4 eV too low to 1.4 eV too high. These figures are from before hydrogen was tethered to the anions in the melt. The channel's gap, which the barrier for electrons subtracts, is unchecked, as are the density, the permittivity and the bonds.", "properties": {}}, "caveats": ["The barriers rest on the dipoles of the film's faces, which the potential and the assumed amount of hydrogen set, and the standard errors leave that out. The potential feels no long-range field, and nothing keeps a film unpolarised. So a stack's barriers are for the film's middle, between faces whose own can differ by 2 eV. An insulator that is grown on a sheet may meet it quite differently, and its screening of the sheet's gap isn't included.", "A stack has a gap if r²SCAN gives it over 0.3 eV at its one k-point. The others are averaged in, and the mean is unsound if they are the majority.", "By our own rule, a cell is partly crystallised if its cations' strongest Bragg peak is over half a perfect crystal's. Glassy ones have 0.15 to 0.4 of it, and some lie between.", "The hybrid's gaps of these glasses can miss those of real films by about 2 eV either way. Silica's is 9.9 eV against a measured 8.9 (Afanas'ev and Stesmans, 2000).", "The quick quench leaves defects in some films, such as molecules of water, or silicon with under four anions."], "this_stack": {"electron_barrier_ev": 2.388, "hole_barrier_ev": 1.344, "r2scan_gap_at_one_k_point_ev": 1.853}, "mean_of_all_stacks": {"electron_barrier_ev": 2.285, "hole_barrier_ev": 1.447, "percent_with_a_gap": 100.0}, "partly_crystallised": false, "strongest_bragg_peak_of_the_cations": 0.273, "closest_pair_across_without_hydrogen": {"atoms": "Se–O", "angstrom": 2.97}, "hydrogens_on_no_anion": 0, "oxygens_with_two_or_more_hydrogens": 0, "quench_ps": 15.0, "structure_from_learned_potential": {"lattice_angstrom": [[11.424, 0.0, 0.0], [-5.712, 9.894, 0.0], [0.0, 0.0, 23.973]], "sites_fractional": [["W", 0.1505, 0.6783, 0.0682], ["Se", 0.8161, 0.3413, 0.9976], ["Se", 0.818, 0.3442, 0.1359], ["W", 0.316, 0.0096, 0.0687], ["Se", 0.9854, 0.6778, 0.9974], ["Se", 0.9825, 0.6758, 0.137], ["W", 0.1466, 0.1732, 0.0675], ["Se", 0.8174, 0.844, 0.9974], ["Se", 0.8152, 0.8424, 0.1371], ["W", 0.3147, 0.5103, 0.0671], ["Se", 0.9817, 0.1753, 0.998], ["Se", 0.9829, 0.1767, 0.1369], ["W", 0.4827, 0.8438, 0.0681], ["Se", 0.149, 0.5126, 0.9989], ["Se", 0.1496, 0.51, 0.1373], ["W", 0.4828, 0.3418, 0.067], ["Se", 0.1498, 0.0085, 0.9983], ["Se", 0.148, 0.0086, 0.1377], ["W", 0.6504, 0.6784, 0.0666], ["Se", 0.3144, 0.3406, 0.9993], ["Se", 0.3132, 0.3415, 0.135], ["W", 0.8161, 0.0093, 0.0677], ["Se", 0.4819, 0.6779, 0.9981], ["Se", 0.4821, 0.6747, 0.1363], ["W", 0.6498, 0.1761, 0.0679], ["Se", 0.317, 0.845, 0.9987], ["Se", 0.3172, 0.8436, 0.1385], ["W", 0.8196, 0.5104, 0.0663], ["Se", 0.4823, 0.1747, 0.9984], ["Se", 0.4837, 0.178, 0.1374], ["W", 0.9827, 0.8427, 0.0676], ["Se", 0.6506, 0.5095, 0.9982], ["Se", 0.6532, 0.5115, 0.134], ["W", 0.9835, 0.3435, 0.0673], ["Se", 0.6493, 0.0092, 0.9985], ["Se", 0.6502, 0.0096, 0.1375], ["Lu", 0.2386, 0.2608, 0.4004], ["Lu", 0.7419, 0.3752, 0.7874], ["Lu", 0.0206, 0.3015, 0.8219], ["Lu", 0.8068, 0.9875, 0.5933], ["O", 0.1938, 0.7796, 0.3119], ["O", 0.4462, 0.4972, 0.5933], ["O", 0.4976, 0.5323, 0.7047], ["O", 0.9068, 0.6043, 0.5608], ["Lu", 0.5052, 0.8708, 0.5223], ["Lu", 0.3006, 0.8928, 0.8257], ["Lu", 0.2778, 0.5366, 0.6007], ["Lu", 0.0748, 0.9973, 0.4891], ["O", 0.2049, 0.3719, 0.6634], ["Lu", 0.6819, 0.6942, 0.4878], ["O", 0.685, 0.3071, 0.2613], ["O", 0.4293, 0.3641, 0.3444], ["O", 0.3849, 0.212, 0.449], ["Lu", 0.9568, 0.7893, 0.5979], ["Lu", 0.1377, 0.152, 0.6275], ["O", 0.5218, 0.734, 0.4662], ["O", 0.4554, 0.0225, 0.5178], ["O", 0.8718, 0.232, 0.3832], ["O", 0.5759, 0.2676, 0.7164], ["Lu", 0.612, 0.6691, 0.6334], ["O", 0.9589, 0.4438, 0.3184], ["O", 0.3556, 0.6881, 0.6737], ["Lu", 0.409, 0.5214, 0.3025], ["O", 0.5815, 0.9583, 0.3023], ["O", 0.583, 0.2463, 0.8528], ["O", 0.8041, 0.0805, 0.5203], ["Lu", 0.5043, 0.3713, 0.6624], ["O", 0.6975, 0.3356, 0.4428], ["O", 0.986, 0.2009, 0.603], ["O", 0.0868, 0.5396, 0.6405], ["O", 0.5443, 0.2658, 0.5928], ["Lu", 0.1842, 0.5944, 0.3336], ["O", 0.1829, 0.8469, 0.5931], ["Lu", 0.7583, 0.9229, 0.2757], ["O", 0.0005, 0.9857, 0.5737], ["O", 0.9991, 0.0863, 0.8219], ["O", 0.4835, 0.4347, 0.2404], ["O", 0.6707, 0.6274, 0.402], ["O", 0.7083, 0.5442, 0.6494], ["O", 0.9149, 0.5794, 0.7664], ["Lu", 0.3906, 0.9523, 0.3077], ["O", 0.392, 0.4408, 0.4466], ["Lu", 0.1772, 0.1633, 0.7582], ["O", 0.1668, 0.4042, 0.3851], ["O", 0.023, 0.9995, 0.7002], ["Lu", 0.3994, 0.074, 0.7289], ["O", 0.679, 0.8103, 0.7027], ["Lu", 0.8552, 0.9905, 0.7404], ["Lu", 0.0486, 0.5927, 0.835], ["O", 0.8323, 0.8177, 0.7862], ["O", 0.3171, 0.0688, 0.2679], ["O", 0.7547, 0.9103, 0.3639], ["Lu", 0.3616, 0.0547, 0.5823], ["O", 0.5917, 0.7066, 0.2711], ["Lu", 0.327, 0.5719, 0.8593], ["O", 0.1583, 0.5042, 0.7936], ["O", 0.8592, 0.1386, 0.27], ["O", 0.5816, 0.8465, 0.5988], ["O", 0.3044, 0.1773, 0.6824], ["O", 0.7632, 0.7718, 0.5728], ["O", 0.7492, 0.0643, 0.6729], ["O", 0.8214, 0.3392, 0.6058], ["Lu", 0.1498, 0.8033, 0.4023], ["Lu", 0.2012, 0.7552, 0.6652], ["Lu", 0.8611, 0.7835, 0.3751], ["O", 0.4829, 0.962, 0.7677], ["O", 0.3112, 0.1126, 0.8038], ["Lu", 0.6662, 0.1966, 0.6551], ["O", 0.867, 0.8733, 0.4589], ["Lu", 0.3141, 0.5165, 0.7326], ["Lu", 0.834, 0.0535, 0.4329], ["O", 0.2965, 0.3572, 0.7921], ["Lu", 0.6327, 0.6535, 0.7712], ["O", 0.9065, 0.864, 0.2878], ["O", 0.1582, 0.3771, 0.8907], ["O", 0.057, 0.1663, 0.4583], ["Lu", 0.1147, 0.9969, 0.2978], ["O", 0.0946, 0.955, 0.3841], ["O", 0.6254, 0.0064, 0.4386], ["Lu", 0.1002, 0.6593, 0.522], ["O", 0.6155, 0.4841, 0.5059], ["Lu", 0.9097, 0.4442, 0.4127], ["O", 0.8301, 0.3372, 0.7141], ["Lu", 0.4783, 0.2641, 0.2817], ["O", 0.9337, 0.6428, 0.3914], ["Lu", 0.448, 0.3285, 0.8378], ["Lu", 0.9977, 0.7963, 0.7591], ["O", 0.8954, 0.38, 0.8432], ["Lu", 0.5459, 0.8418, 0.3836], ["Lu", 0.8773, 0.5184, 0.6646], ["Lu", 0.7228, 0.1764, 0.3172], ["O", 0.9976, 0.7305, 0.6741], ["O", 0.9518, 0.4305, 0.4987], ["O", 0.4532, 0.0036, 0.6524], ["Lu", 0.395, 0.3561, 0.5251], ["O", 0.1169, 0.8357, 0.4868], ["O", 0.2213, 0.8674, 0.7395], ["O", 0.1452, 0.6163, 0.4277], ["O", 0.0883, 0.7965, 0.8363], ["O", 0.376, 0.9113, 0.3949], ["O", 0.4596, 0.6633, 0.7929], ["O", 0.4609, 0.4923, 0.8898], ["O", 0.5324, 0.1621, 0.345], ["Lu", 0.5063, 0.1102, 0.4359], ["O", 0.2642, 0.7149, 0.8669], ["O", 0.3025, 0.6864, 0.5342], ["O", 0.1416, 0.1824, 0.3193], ["O", 0.3822, 0.6514, 0.3612], ["Lu", 0.0422, 0.2911, 0.3106], ["Lu", 0.5654, 0.4186, 0.4173], ["Lu", 0.3017, 0.5621, 0.4527], ["O", 0.6211, 0.4705, 0.7982], ["O", 0.214, 0.4109, 0.5273], ["Lu", 0.7465, 0.4056, 0.5363], ["Lu", 0.5342, 0.8815, 0.6938], ["O", 0.255, 0.1578, 0.5571], ["O", 0.0045, 0.2169, 0.7406], ["O", 0.2138, 0.4733, 0.2743], ["Lu", 0.9992, 0.2761, 0.5207], ["Lu", 0.9866, 0.3207, 0.6697], ["H", 0.9276, 0.4894, 0.2941], ["H", 0.4977, 0.4578, 0.2017], ["H", 0.6296, 0.659, 0.2518], ["H", 0.7309, 0.34, 0.2261], ["H", 0.611, 0.2108, 0.8828], ["H", 0.5409, 0.54, 0.9121], ["H", 0.1591, 0.3281, 0.923], ["H", 0.9831, 0.0186, 0.8494]]}, "structure_after_r2scan": {"lattice_angstrom": [[11.424, 0.0, 0.0], [-5.712, 9.894, 0.0], [0.0, 0.0, 23.973]], "sites_fractional": [["W", 0.1371, 0.7283, 0.0661], ["Se", 0.8044, 0.3951, 0.9968], ["Se", 0.8049, 0.3956, 0.1353], ["W", 0.303, 0.0608, 0.0672], ["Se", 0.9711, 0.7296, 0.9965], ["Se", 0.9727, 0.7285, 0.1372], ["W", 0.1342, 0.2262, 0.0683], ["Se", 0.8045, 0.8963, 0.9979], ["Se", 0.8027, 0.8955, 0.1373], ["W", 0.3022, 0.5618, 0.0665], ["Se", 0.9695, 0.2268, 0.9976], ["Se", 0.9692, 0.229, 0.1378], ["W", 0.4699, 0.8948, 0.0658], ["Se", 0.1357, 0.5607, 0.9964], ["Se", 0.137, 0.5624, 0.1366], ["W", 0.4704, 0.3952, 0.0682], ["Se", 0.1359, 0.0612, 0.9979], ["Se", 0.1368, 0.0602, 0.1378], ["W", 0.6366, 0.7298, 0.0669], ["Se", 0.3024, 0.3916, 0.9999], ["Se", 0.3006, 0.3957, 0.1368], ["W", 0.8033, 0.0627, 0.0677], ["Se", 0.4699, 0.7272, 0.9963], ["Se", 0.4688, 0.7286, 0.1362], ["W", 0.6366, 0.2279, 0.0664], ["Se", 0.3033, 0.8959, 0.9962], ["Se", 0.3039, 0.8938, 0.1362], ["W", 0.8073, 0.5636, 0.0667], ["Se", 0.4691, 0.2292, 0.9975], ["Se", 0.4702, 0.2262, 0.1365], ["W", 0.9704, 0.8941, 0.0677], ["Se", 0.639, 0.5623, 0.9989], ["Se", 0.6421, 0.5664, 0.1357], ["W", 0.9714, 0.3946, 0.0667], ["Se", 0.6379, 0.0623, 0.9967], ["Se", 0.6349, 0.0608, 0.1366], ["Lu", 0.2392, 0.2407, 0.3999], ["Lu", 0.7506, 0.3771, 0.7846], ["Lu", 0.0262, 0.2997, 0.8182], ["Lu", 0.8142, 0.9713, 0.5935], ["O", 0.1832, 0.7599, 0.3168], ["O", 0.4645, 0.4999, 0.5907], ["O", 0.5047, 0.5208, 0.7055], ["O", 0.8991, 0.5736, 0.5657], ["Lu", 0.5115, 0.8573, 0.5215], ["Lu", 0.3008, 0.8878, 0.8281], ["Lu", 0.3004, 0.5444, 0.5991], ["Lu", 0.068, 0.9717, 0.4827], ["O", 0.2172, 0.3759, 0.6596], ["Lu", 0.6818, 0.6742, 0.4907], ["O", 0.6735, 0.2766, 0.2582], ["O", 0.4285, 0.3411, 0.3441], ["O", 0.3773, 0.1888, 0.4512], ["Lu", 0.9853, 0.7848, 0.5867], ["Lu", 0.1462, 0.1414, 0.6337], ["O", 0.5246, 0.7155, 0.4658], ["O", 0.4732, 0.0182, 0.5193], ["O", 0.8736, 0.2109, 0.3794], ["O", 0.586, 0.2619, 0.7193], ["Lu", 0.6302, 0.6601, 0.6348], ["O", 0.9507, 0.4174, 0.3159], ["O", 0.3597, 0.6799, 0.6764], ["Lu", 0.4012, 0.4961, 0.3026], ["O", 0.5789, 0.9335, 0.3019], ["O", 0.5998, 0.2525, 0.8535], ["O", 0.8099, 0.0614, 0.52], ["Lu", 0.5071, 0.357, 0.6621], ["O", 0.6931, 0.3108, 0.4413], ["O", 0.9904, 0.1821, 0.6064], ["O", 0.1039, 0.5452, 0.6239], ["O", 0.5717, 0.2579, 0.5978], ["Lu", 0.1767, 0.5705, 0.3317], ["O", 0.2082, 0.8586, 0.5952], ["Lu", 0.757, 0.8975, 0.2758], ["O", 0.0203, 0.9837, 0.5707], ["O", 0.9942, 0.083, 0.8245], ["O", 0.4704, 0.4031, 0.2392], ["O", 0.6665, 0.6085, 0.4034], ["O", 0.7112, 0.5281, 0.6553], ["O", 0.9214, 0.5778, 0.7632], ["Lu", 0.3873, 0.9263, 0.312], ["O", 0.3919, 0.4241, 0.4439], ["Lu", 0.1828, 0.15, 0.7661], ["O", 0.1743, 0.3851, 0.3794], ["O", 0.0336, 0.9904, 0.7049], ["Lu", 0.4111, 0.0698, 0.7328], ["O", 0.6879, 0.8012, 0.7032], ["Lu", 0.8643, 0.9878, 0.7402], ["Lu", 0.0537, 0.5895, 0.8311], ["O", 0.8414, 0.8167, 0.7878], ["O", 0.3125, 0.038, 0.2671], ["O", 0.757, 0.8904, 0.3632], ["Lu", 0.3847, 0.0538, 0.5851], ["O", 0.586, 0.6805, 0.2685], ["Lu", 0.3285, 0.5663, 0.8574], ["O", 0.1667, 0.5034, 0.7908], ["O", 0.8559, 0.1123, 0.2671], ["O", 0.5875, 0.8283, 0.5973], ["O", 0.3118, 0.1777, 0.6939], ["O", 0.7808, 0.7608, 0.5726], ["O", 0.7522, 0.0481, 0.6753], ["O", 0.839, 0.3197, 0.6047], ["Lu", 0.144, 0.7721, 0.4098], ["Lu", 0.2145, 0.7571, 0.6647], ["Lu", 0.8563, 0.7565, 0.3755], ["O", 0.4872, 0.9528, 0.7728], ["O", 0.3211, 0.1042, 0.8113], ["Lu", 0.6828, 0.1903, 0.6584], ["O", 0.8631, 0.8533, 0.4579], ["Lu", 0.3217, 0.5044, 0.7317], ["Lu", 0.835, 0.037, 0.4318], ["O", 0.2961, 0.3485, 0.7972], ["Lu", 0.6425, 0.6504, 0.7716], ["O", 0.9052, 0.8368, 0.2876], ["O", 0.1525, 0.3752, 0.8926], ["O", 0.0589, 0.1498, 0.4585], ["Lu", 0.1134, 0.9622, 0.3019], ["O", 0.0913, 0.9266, 0.3898], ["O", 0.6269, 0.9889, 0.437], ["Lu", 0.0886, 0.6076, 0.5283], ["O", 0.6161, 0.4621, 0.5056], ["Lu", 0.9044, 0.4176, 0.4113], ["O", 0.8475, 0.3381, 0.7129], ["Lu", 0.4698, 0.2352, 0.2815], ["O", 0.9282, 0.6155, 0.3908], ["Lu", 0.4574, 0.3255, 0.8396], ["Lu", 0.0032, 0.7927, 0.7552], ["O", 0.9034, 0.3796, 0.8408], ["Lu", 0.5493, 0.8195, 0.3842], ["Lu", 0.8852, 0.5151, 0.659], ["Lu", 0.7206, 0.1529, 0.3145], ["O", 0.0087, 0.7268, 0.6685], ["O", 0.9447, 0.401, 0.4979], ["O", 0.4639, 0.9956, 0.6575], ["Lu", 0.3955, 0.3509, 0.5255], ["O", 0.0837, 0.7881, 0.4959], ["O", 0.2269, 0.8627, 0.7409], ["O", 0.1353, 0.5814, 0.4268], ["O", 0.0888, 0.7921, 0.8353], ["O", 0.3699, 0.8878, 0.3996], ["O", 0.4683, 0.6576, 0.7933], ["O", 0.4551, 0.4814, 0.8937], ["O", 0.5282, 0.1361, 0.3443], ["Lu", 0.505, 0.0919, 0.4362], ["O", 0.2649, 0.7078, 0.8694], ["O", 0.3081, 0.6783, 0.5293], ["O", 0.1379, 0.1514, 0.3195], ["O", 0.3785, 0.637, 0.3578], ["Lu", 0.0416, 0.2649, 0.3085], ["Lu", 0.5656, 0.3996, 0.417], ["Lu", 0.3047, 0.5477, 0.4509], ["O", 0.631, 0.4718, 0.803], ["O", 0.2187, 0.4045, 0.5272], ["Lu", 0.7436, 0.3761, 0.5366], ["Lu", 0.5397, 0.8701, 0.6987], ["O", 0.2927, 0.1753, 0.5737], ["O", 0.0205, 0.2149, 0.7376], ["O", 0.2092, 0.4512, 0.2705], ["Lu", 0.004, 0.2562, 0.5238], ["Lu", 0.0031, 0.3229, 0.6655], ["H", 0.926, 0.4718, 0.2934], ["H", 0.4879, 0.429, 0.2008], ["H", 0.6277, 0.6334, 0.2516], ["H", 0.7292, 0.3293, 0.2275], ["H", 0.6073, 0.1819, 0.8718], ["H", 0.544, 0.5404, 0.9086], ["H", 0.1822, 0.3168, 0.9081], ["H", 0.9676, 0.008, 0.8498]]}, "definitions": "The barrier for holes is the channel's valence edge less the insulator's, and that for electrons is the insulator's conduction edge less the channel's. By our own rule, the glass's valence edge passes over one filled level for every 20 anions, which in oxides usually puts it 0.2 to 0.7 eV under the highest, and with nitrogen can put it further. Its conduction edge passes over up to as many empty levels that are spread over fewer than ten atoms.", "run_times": ["r²SCAN and HSE06 on the channel in our DFT code, 2 runs (3 to 12 atoms): 24 to 45 s each on 16 vCPUs (AMD EPYC, Intel Xeon).", "melt, quench and vibrations of the glass with PET-MAD, 6 runs (100 atoms): 776 to 1,995 s each on 4 vCPUs (AMD EPYC, Intel Xeon).", "r²SCAN relaxation of the glass in our DFT code, 6 runs (100 atoms): 135 to 831 s each on 16 vCPUs (AMD EPYC).", "levels of the glass in our DFT code, once with HSE06 and twice with dielectric-dependent PBE0, 6 runs (100 atoms): 531 to 915 s each on 16 vCPUs (AMD EPYC, Intel Xeon).", "melt and quench of the film with PET-MAD, 16 runs (132 atoms): 751 to 2,851 s each on 4 vCPUs (AMD EPYC, Intel Xeon).", "relaxation of the sheet on the film with PET-MAD and D3, 16 runs (168 atoms): 379 to 707 s each on 4 vCPUs (AMD EPYC).", "r²SCAN+rVV10 relaxation of the stack in our DFT code, 16 runs (168 atoms): 121 to 255 s each on 16 vCPUs (AMD EPYC, Intel Xeon)."]}